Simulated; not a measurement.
{"formula": "RbAuThS3", "space_group": "Cmcm", "property": "refractive index and optical absorption", "method": {"name": "r²SCAN+rVV10 by independent particles, moved to HSE06's gap, without excitons, local fields, phonons or spin–orbit coupling", "program": "dft", "known_error": "In our tests on 54 crystals with direct gaps over 1.2 eV, it missed the refractive index measured below the gap by 3% on average, while Abbe numbers were about a quarter too high, and absorption near the edge was often only half the measured."}, "notes": ["If p, d or f levels of Au form a band edge, spin–orbit coupling mixes them, which can shrink the spread between polarisations.", "The onsets share the error of HSE06's gap. In our tests on 150 semiconductors to which it gave 1 to 4 eV, HSE06 missed the measured gap by 0.3 eV on average, and was up to about 1 eV too narrow in ionic ones.", "The remaining notes are on the crystal's structure and ground state.", "The gap in r²SCAN+rVV10 is typically 20 to 30% too narrow, by our tests."], "values": {"refractive_index_at_long_wavelengths": 2.39, "electronic_permittivity": 5.7, "refractive_index_at_589_nm": 2.53, "refractive_index_at_589_nm_by_polarisation": {"along a": 2.59, "along b": 2.36, "along c": 2.63}, "birefringence_at_long_wavelengths": 0.227, "birefringence_at_589_nm": 0.272, "abbe_number": 13, "onset_of_direct_absorption_at_1_per_μm_eV": 3.26, "onset_above_band_gap_eV": 0.1, "onset_of_direct_absorption_at_10_per_μm_eV": 3.7, "direct_absorption_at_589_nm_per_μm": 0, "efficiency_of_an_ideal_solar_cell_0.5_μm_thick_by_direct_absorption_percent": 2.5}, "structure": {"cell": {"a": 4.169, "b": 14.423, "c": 10.584}, "sites": [["Rb", "4c", 0, 0.2584, 0.25], ["Au", "4c", 0, 0.5507, 0.25], ["Th", "4a", 0, 0, 0], ["S", "4c", 0, 0.937, 0.25], ["S", "8f", 0, 0.3727, 0.5444]], "relaxed_in": "r²SCAN+rVV10", "starting_structure": "a calculated one from the Open Quantum Materials Database"}, "ground_state": {"method": "r²SCAN+rVV10", "program": "dft", "energy_above_hull_meV_per_atom": 18, "magnetic_order": "none"}, "notes_on_the_results": {"notes": ["Every transition is moved up by 0.62 eV, which makes the least direct gap 3.16 eV, as in HSE06. That is also its band gap, to within 0.02 eV.", "The transition across r²SCAN+rVV10's least direct gap, at Γ, is allowed: its Kane energy 2|p|²/m is 1.38 eV, as a mean over polarisations (4.2 along a, 0.00 along b and 0.00 along c).", "Some polarisation reaches 1 per μm at 3.18 eV, and at 3.49 eV all of them do, a spread of 0.31 eV. By axis, it is first reached at 3.18 eV along a, 3.35 eV along b and 3.49 eV along c.", "Up to 10 eV, the mean ε₂, smoothed by 0.1 eV, has peaks of 8.6 at 4.6 eV, 6.8 at 5.8 eV and 7.1 at 8.4 eV.", "Sunlight (AM1.5G) offers 1.2 mA/cm² above the band gap of 3.15 eV, of which a film 500 nm thick on a mirror, with no reflection at its front, absorbs 1.0. With only the radiative loss of a perfect absorber with that gap, a film's efficiency would be 2.5%."]}, "run_times": {"this_property": ["HSE06 single point with band energies (12 atoms, 48 k-points, bands at 2 k-points): 50 s on 16 vCPUs (Intel Xeon).", "r²SCAN+rVV10 single point with independent-particle optics (12 atoms, 81 k-points, 140 bands, k·p interpolation between the k-points): 99 s on 4 vCPUs (Intel Xeon).", "r²SCAN+rVV10 single point with independent-particle optics (12 atoms, 81 k-points, 1 k-point for the optics, 50 empty bands): 45 s on 4 vCPUs (Intel Xeon).", "Together these used 23 vCPU-minutes."]}}